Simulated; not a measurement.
{"formula": "HfGeTe", "space_group": "P4/nmm", "property": "optical response and colour of a metal", "method": {"name": "r²SCAN+rVV10", "program": "dft", "known_error": "In our tests on 21 metals, its reflectance near 633 nm missed the measured one by 4 percentage points in the median, but by 19 to 28 in copper, TiN and AuAl₂, and in an earlier test by 38 in VN."}, "notes": ["The spectrum is that of independent particles, without local fields or spin–orbit coupling. The free electrons' damping isn't calculated, but taken as 0.1 eV. The transitions between bands are smeared by 0.1 eV, and their lifetimes, which would smooth peaks and dips, are left out.", "A reflectance is a flat surface's at normal incidence, and the colour is that of its mirror reflection in daylight. They and ε are means over polarisations. The film is free-standing and has that mean ε, and the sunlight is AM1.5G. The sphere is far smaller than the wavelength, and a value for a range is a mean over photon energy. The dip is the lowest clear local minimum from 390 to 750 nm, and its place is only rough.", "Local fields would change ε most for light polarised perpendicular to its layers.", "The lowest plasmon is taken as the first energy at which ε₁ rises through zero with an ε₂ under 2, or under 5 if that zero is sharp. The strongest peak of energy loss can lie far higher. Over 8 eV ε₁ often grazes zero, so the plasmon can be many eV wide, and another zero could have counted. Its energy hasn't been tested against measurement."], "values": {"unscreened_plasma_energy_of_free_electrons_eV": 3.61, "least_unscreened_plasma_energy_over_polarisations_eV": 1.27, "polarisation_of_plasmon_and_onset": "across c", "lowest_plasmon_eV": 18.34, "interband_onset_eV": null, "reflectance_percent": {"450 nm": 43, "550 nm": 37, "633 nm": 34, "650 nm": 33}, "permittivity_at_633_nm": {"ε1": 10, "ε2": 7.7}, "dip_in_reflectance": {"wavelength_nm": 720, "reflectance_percent": 32}, "interband_ε2": {"0.5 eV": 47, "0.75 eV": 12, "1 eV": 6.5, "1.25 eV": 6.9, "1.5 eV": 7.4, "2 eV": 7.7, "3 eV": 14, "5 eV": 16}, "colour_CIELAB": {"L*": 67, "a*": -1, "b*": -7, "C*": 7}, "sunlight_absorbed_by_an_opaque_piece_percent": 56, "daylight_through_a_10_nm_film_percent": 39, "width_of_hyperbolic_range_eV": 0.38, "absorption_of_a_small_sphere_in_water_um2_per_um3": {"400 to 700 nm": 9.0, "700 to 1350 nm": 9.0}, "mean_interband_ε2_from_800_to_2500_nm": 12}, "structure": {"origin_choice": 2, "cell": {"a": 3.721, "c": 9.908}, "sites": [["Hf", "2c", 0.25, 0.25, 0.214], ["Ge", "2a", 0.75, 0.25, 0], ["Te", "2c", 0.25, 0.25, 0.6526]], "relaxed_in": "r²SCAN+rVV10", "starting_structure": "a calculated one from the Materials Project"}, "ground_state": {"method": "r²SCAN+rVV10", "program": "dft", "energy_above_hull_meV_per_atom": 0, "magnetic_order": "none"}, "notes_on_the_results": {"notes": ["The free electrons' plasma energy is 3.61 eV (4.3 across c and 1.3 along c). The plasmon is given for light polarised across c, where the crystal conducts best. That polarisation's ε₁ first rises through zero at 1.38 eV, but with an ε₂ of 7.7 that is too damped to count as a plasmon. The lowest zero that is sharp, or has little loss, is the plasmon at 18.34 eV.", "Up to 8 eV, the mean ε₂ of the transitions between bands has a local peak of 16 at 5.0 eV. For light polarised across c, the ε₂ of the transitions between bands is already over 1 at 0.3 eV, the lowest energy that is looked at, so no onset is given. A clear window, in which it stays under 1 just above the plasmon, is looked for only where the plasmon lies under 5 eV.", "At 633 nm, depending on the polarisation, it reflects 33% across c and 37% along c, a contrast of 4 points.", "Between 0.5 and 5 eV, a small sphere of it in water absorbs with its most prominent peak at 1.27 eV, where its cross-section for each volume is 12 μm² per μm³ and ε is −2.4 + 7.8i for the polarisation that absorbs most. By 5 eV that cross-section has risen further, to 34. The sphere's plasmon needs ε₁ near −3.5 and a small ε₂.", "From 0.73 eV to 1.11 eV the crystal is hyperbolic: ε₁ is negative for one polarisation and positive for another, and in both larger in size than ε₂. The loss matters least at 0.88 eV, where ε is −24 + 12i across c and 11 + 5.6i along c. Its lower end is set by the positive ε₁, and just beyond it ε is 8.0 + 8.0i along c. Its upper end is set by the negative ε₁, and just beyond it ε is −7.9 + 8.0i across c."]}, "run_times": {"this_property": ["r²SCAN+rVV10 single point with independent-particle optics (6 atoms, 384 k-points, 50 empty bands): 22 min on 4 vCPUs (AMD EPYC)."]}}